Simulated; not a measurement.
{"formula": "Y3SnN", "space_group": "Cmcm", "property": "Bader charges", "method": {"name": "r²SCAN, with Bader's analysis of the density", "program": "our DFT code", "known_error": "In our tests on over 100 crystals, our DFT code's and VASP's mean charges of an element differed by 0.01 e in the median, and by about 0.3 e at most, in perchlorates, where our DFT code's match a calculation with all the electrons."}, "notes": ["Sites are numbered by element in the order of the structure's list, and are given only where an element's atoms differ by 0.05 e or more.", "A Bader charge is not an oxidation state: in a salt it's usually smaller, and in an alloy it also counts how the atoms share the space.", "Our own script averages the atoms' charges, and gives any maximum of the density on a bond between two like atoms of a non-metal or metalloid to those atoms.", "Electrons between the atoms, as in an electride, count as an atom's unless the density has a maximum there.", "The values leave out spin–orbit coupling."], "caution": "The crystal's structure or ground state is in some doubt; see the notes after the results.", "structure": {"cell": {"a": 3.666, "b": 12.78, "c": 9.675}, "sites": [["Y", "4c", 0, 0.042, 0.25], ["Y", "8f", 0, 0.3785, 0.0419], ["Sn", "4c", 0, 0.7465, 0.25], ["N", "4a", 0, 0, 0]], "relaxed_in": "r²SCAN", "starting_structure": "a calculated one from the Alexandria database"}, "values": {"mean_charges_e": {"Y": 1.39, "Sn": -2.1, "N": -2.07}, "charges_of_unlike_sites_e": {"Y1": 1.13, "Y2": 1.52}, "mean_basin_volumes_Å3": {"Y": 18.4, "Sn": 41.3, "N": 16.9}}, "ground_state": {"method": "r²SCAN", "program": "our DFT code", "energy_above_hull_meV_per_atom": 77, "magnetic_order": "antiferromagnetic"}, "notes_on_the_results": {"notes": ["The remaining notes are on the crystal's structure and ground state.", "Another structure of this formula, one built by analogy with a form of Sm₃SnN, in space group Pm-3m, lies 33 meV per atom below the crystal.", "DFT often gives a metal weak moments that the real one lacks, so this one's may not be real."]}, "run_times": {"this_property": ["Our DFT code, r²SCAN single point with Bader charges, 2 runs (20 atoms, 216 k-points, spin-polarised): 59 to 78 s each on 16 vCPUs (AMD EPYC)."]}}